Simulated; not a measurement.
{"formula": "Fe2Pd9In", "space_group": "P4/mmm", "property": "magnetic moments under pressure", "method": {"name": "r²SCAN, from cells of slightly less and more volume with the shape and atoms relaxed, at 0 K", "program": "dft", "known_error": "In our tests of r²SCAN on three strongly magnetic metals, the net moment's fall with pressure was within 12% of the measured one in two of them, but three times too small in YFe₂, and in 29 crystals whose d ln m/d ln V was 1 or more, another meta-GGA found no magnetic order in half, and typically differed by a factor of two in the rest."}, "notes": ["The remaining notes are on the crystal's structure and ground state.", "r²SCAN puts the magnetic metals Cr, Fe and Co too low in energy beside many of their compounds, so one that has been made can seem unstable, most of all where that element is among its competing phases.", "r²SCAN can give a metal moments that are too large, or that the real one lacks, and can choose the wrong order."], "values": {"log_moment_slope_with_log_volume": 0.24, "hydrostatic_bulk_modulus_GPa": 176}, "structure": {"cell": {"a": 3.911, "c": 11.693}, "sites": [["Fe", "2g", 0, 0, 0.3356], ["Pd", "1c", 0.5, 0.5, 0], ["Pd", "2e", 0, 0.5, 0.5], ["Pd", "2h", 0.5, 0.5, 0.3385], ["Pd", "4i", 0, 0.5, 0.1774], ["In", "1a", 0, 0, 0]], "relaxed_in": "r²SCAN", "starting_structure": "a calculated one from the Alexandria database"}, "ground_state": {"method": "r²SCAN", "program": "dft", "energy_above_hull_meV_per_atom": 12, "magnetic_order": "ferromagnetic"}, "notes_on_the_results": {"notes": ["With 2% less and more volume (steps of 0.02 in ln V), and the shape and atoms relaxed, in the same magnetic order, the pressure changes by +3.71 and −3.33 GPa, which is a bulk modulus of 176 GPa. Each 1% of volume changes a by 0.33% and c by 0.34%.", "The integral of the spin density's size, which is 0.84 μB per atom, changes by −0.50% when squeezed and by +0.46% when stretched, so d ln m/d ln V is 0.24. The net moment changes by −0.040 and +0.037 μB per formula unit."]}, "run_times": {"this_property": ["r²SCAN relaxation in a fixed cell, 7 runs (12 atoms, 486 k-points, spin-polarised): from 13 s (1 step) to 47 s (3 steps) on 16 vCPUs, summing to 3.7 min."]}}